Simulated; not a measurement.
{"formula": "Bi4Ti3O12", "space_group": "Pc", "property": "surface energy and band edges", "of": {"face": "(4 1 -1)", "terminations": ["O, with O at 0.15 Å and 2 O at 0.33 Å beneath it as cut", "2 O, with O at 0.15 Å and O at 0.25 Å beneath it as cut"]}, "method": {"name": "r²SCAN on a slab", "program": "dft"}, "notes": ["The slab's two sides differ, so its energy and stress are their means, and any pair of numbers is in the order of the terminations.", "The slab is bare and stoichiometric. A learned potential (PET-OMat) chose its cut and starting positions, from which r²SCAN relaxed it, with its middle held.", "The values leave out spin–orbit coupling.", "The remaining notes are on the crystal's structure and ground state.", "With spin–orbit coupling a gap in r²SCAN is usually too narrow, so it needn't be nearer the real one than the gap without."], "caution": "Some of these results are doubtful; see the notes after them.", "values": {"mean_surface_energy_J_per_m2": null, "ionisation_energy_eV": null, "electron_affinity_eV": null}, "structure": {"cell": {"a": 16.789, "b": 5.41, "c": 5.464, "beta": 99.33}, "sites": [["Bi", "2a", 0, 0.227, 0], ["Bi", "2a", 0.154, 0.2712, 0.5815], ["Bi", "2a", 0.4459, 0.2464, 0.7437], ["Bi", "2a", 0.7114, 0.25, 0.8803], ["Ti", "2a", 0.3225, 0.2508, 0.2317], ["Ti", "2a", 0.5814, 0.2524, 0.3573], ["Ti", "2a", 0.8346, 0.252, 0.49], ["O", "2a", 0.0782, 0.4896, 0.8176], ["O", "2a", 0.0784, 0.01, 0.3177], ["O", "2a", 0.2183, 0.3041, 0.1861], ["O", "2a", 0.3347, 0.0352, 0.5378], ["O", "2a", 0.3584, 0.4838, 1.0006], ["O", "2a", 0.4656, 0.1856, 0.348], ["O", "2a", 0.5661, 0.4633, 0.6677], ["O", "2a", 0.6004, 0.0267, 0.1244], ["O", "2a", 0.6983, 0.3229, 0.4671], ["O", "2a", 0.8001, 0.0282, 0.2177], ["O", "2a", 0.8276, 0.4515, 0.8026], ["O", "2a", 0.9397, 0.191, 0.5527]], "relaxed_in": "r²SCAN", "starting_structure": "a calculated one from the Materials Project", "slab": {"atoms": 228, "thickness_A": 17.9, "surface_cell": {"a": 7.69, "b": 21.42, "gamma": 94.8}}}, "ground_state": {"method": "r²SCAN", "program": "dft", "energy_above_hull_meV_per_atom": 0, "magnetic_order": "none"}, "notes_on_the_results": {"notes": ["More than 3.5 Å below the face, neighbouring atoms move 0.5 Å against each other as the slab relaxes, so it may no longer be a piece of this crystal. So its figures are unreliable, and none is given as a value.", "The cut breaks 9.1 Bi–O (2.19 to 2.61 Å) and 6.1 Ti–O (1.90 to 2.41 Å) bonds per nm², besides 1.8 Bi–O (2.74 to 2.78 Å) contacts, for the two new faces together.", "The remaining notes are on the crystal's structure and ground state.", "The ground state's band edges weren't searched for again with spin–orbit coupling, so its gap with that may be too wide.", "Without spin–orbit coupling, a wide gap in r²SCAN of an oxide of Bi is typically within about 10% of the measured edge of absorption."], "on_the_method": {"known_error": "None applies, since it gives no value."}}, "run_times": {"this_property": ["The learned potential PET-OMat, first guess at the structure, which DFT may not use (38 atoms): 11 s on 4 vCPUs (Intel Xeon).", "The learned potential PET-OMat, screening and relaxations of candidate slabs, 7 runs: from 9 s (at most 128 atoms) to 9.6 min (at most 128 atoms, 12 faces) on 16 vCPUs (AMD EPYC), summing to 28 min.", "r²SCAN single point, 26 runs: from 18 s (76 atoms, 3 k-points, cell with vacuum) to 8.8 min (38 atoms, 520 k-points) on 16 vCPUs, summing to 69 min.", "r²SCAN single point (38 atoms, 27 k-points): 52 s on 4 vCPUs (AMD EPYC).", "r²SCAN single point, 4 runs (cell with vacuum): from 11 min (190 atoms, 32 k-points) to 15 min (228 atoms, 24 k-points) on 32 vCPUs (AMD EPYC), summing to 52 min.", "r²SCAN relaxation in a fixed cell, 6 runs (3 k-points, cell with vacuum): from 53 s (76 atoms, 10 steps) to 6.4 min (228 atoms, 10 steps) on 16 vCPUs (AMD EPYC), summing to 14 min.", "r²SCAN single point with band energies, 4 runs: from 23 s (38 atoms, 30 k-points, bands at 1 k-point) to 7.4 min (228 atoms, 3 k-points, bands at 11 k-points, cell with vacuum) on 16 vCPUs (AMD EPYC), summing to 15 min.", "r²SCAN single point with band energies (38 atoms, 18 k-points, bands at 1 k-point): 35 s on 4 vCPUs (AMD EPYC).", "HSE06 single point with band energies (38 atoms, 30 k-points, bands at 4 k-points): 99 s on 32 vCPUs (AMD EPYC).", "HSE06 single point, 2 runs (76 atoms, 3 k-points, cell with vacuum): 26 to 28 min each on 16 vCPUs (AMD EPYC).", "Together these used 77 vCPU-hours.", "These runs were for 10 cuts of its faces together."]}}